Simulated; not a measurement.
{"formula": "La2Ag2In", "space_group": "P4/mbm", "property": "relaxed structure and formation energy", "method": {"name": "r²SCAN", "program": "dft", "known_error": "On alloys and other crystals with few anions or none in our tests, it missed measured formation enthalpies by 0.05 eV per atom and volumes by 1.5% on average. Its competing phases and elements may have used any of our builds. Put on one zero, their energies agreed within 0.13 meV per atom in nine of ten, but about one magnetic run in fifty ended in another state."}, "notes": ["A learned potential took the relaxation's first steps, and DFT finished it. No distortion of lower symmetry was looked for, except any that an order of spins or orbitals brings, so the crystal may be unstable against one.", "The hull is built from a list of measured and predicted phases of these elements, in the same method. Most of those were relaxed by a learned potential and then loosely by DFT, which in a few left the potential's cell as it was.", "In our tests the cohesive energies of 22 transition metals missed by 0.4 eV per atom on average, and a compound carries its elements' errors in proportion.", "The states at the Fermi level are averaged over about 0.1 eV.", "The formation energy is relative to double hcp La, fcc Ag and tetragonal In."], "structure": {"cell": {"a": 8.141, "c": 4.115}, "sites": [["La", "4g", 0.1782, 0.6782, 0], ["Ag", "4h", 0.3774, 0.8774, 0.5], ["In", "2b", 0, 0, 0.5]], "relaxed_in": "r²SCAN", "before_relaxation": {"source": "a calculated one from the Open Quantum Materials Database", "space_group": "P4/mbm", "cell": {"a": 8.162, "c": 4.091}, "sites": [["La", "4g", 0.1775, 0.6775, 0], ["Ag", "4h", 0.3768, 0.8768, 0.5], ["In", "2b", 0, 0, 0.5]]}}, "values": {"formation_energy_eV_per_atom": -0.432, "energy_above_hull_meV_per_atom": 16, "cohesive_energy_eV_per_atom": 3.63, "band_gap_eV": 0.0, "states_at_fermi_level_per_eV_per_atom": 0.74, "unenhanced_sommerfeld_coefficient_mJ_per_K2_per_mol_of_atoms": 1.75, "density_g_per_cm3": 7.41, "volume_Å3_per_atom": 27.27, "magnetic_order": "none", "dimensions_of_bonding": 3, "is_polar": false, "nearest_neighbours_Å": {"Ag–Ag": 2.82, "La–Ag": 3.08, "Ag–In": 3.23}, "neighbours": {"La": "6 Ag (2 at 3.08 and 4 at 3.23 Å) and 4 In at 3.63 Å", "Ag": "1 Ag at 2.82 Å, 6 La (2 at 3.08 and 4 at 3.23 Å) and 2 In at 3.23 Å", "In": "4 Ag at 3.23 Å and 8 La at 3.63 Å"}, "lowest_mixture_of_other_formulas": [{"formula": "LaAg2", "space_group": "Imma", "share_of_atoms": 0.6, "formation_energy_eV_per_atom": -0.3, "structure_is_from": "the Materials Project"}, {"formula": "LaIn", "space_group": "I4/mmm", "share_of_atoms": 0.4, "formation_energy_eV_per_atom": -0.66, "structure_is_from": "our own calculations"}], "energy_above_that_mixture_meV_per_atom": 12}, "notes_on_the_results": {"notes": ["The crystal lies 16 meV per atom above another structure of this formula, one built by analogy with a form of Sm₂Ni₂In, in space group Cmmm. That structure has a formation energy of −0.447 eV per atom and 26.7 Å³ per atom, and is listed with 5 atoms in its primitive cell. On its own mesh of k-points, that structure's gap is zero in r²SCAN.", "No lower state came from starting with parallel or opposed spins."]}, "run_times": {"relaxation_and_ground_state": ["The learned potential PET-MAD, first guess at the structure, which DFT may not use (10 atoms): 9 s on 4 vCPUs (Intel Xeon).", "r²SCAN single point, 10 runs: from 14 s (10 atoms, 108 k-points, light settings) to 85 s (20 atoms, 54 k-points, spin-polarised, light settings) on 4 vCPUs (Intel Xeon), summing to 6.4 min.", "r²SCAN single point (20 atoms, 54 k-points, spin-polarised, light settings): 12 s on 16 vCPUs (AMD EPYC).", "r²SCAN relaxation (10 atoms, 160 k-points, 5 steps): 12 s on 16 vCPUs (Intel Xeon).", "r²SCAN single point with band energies (10 atoms, 160 k-points, bands at 103 k-points): 20 s on 16 vCPUs (Intel Xeon).", "Together these used 38 vCPU-minutes."]}}